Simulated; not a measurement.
{"formula": "Fe6Al2B", "space_group": "P-62m", "property": "surface energy and work function", "of": {"face": "(1 0 -1 0)", "termination": "Fe, with Al at 0.16 Å beneath it as cut"}, "method": {"name": "r²SCAN on a slab", "program": "dft", "known_error": "In our r²SCAN tests on four faces of Fe and Ni, work functions were 0.25 to 1.0 eV too low, and Fe's mean surface energy matched measurement; other magnets' are untested."}, "notes": ["The slab was started in the crystal's magnetic order, and no other was tried at the face.", "The surface stress is rough: in our test on one face of a metal, it went from 0.8 to 1.9 N/m with the mesh and the thickness.", "The moments are sizes, for each element's outermost atoms, however deep those lie. Each is within a sphere whose radius is about 0.4 of its atom's shortest bond, so a change in that bond at the face changes the value by that alone.", "The cut breaks 32.2 Fe–Al (2.50 to 2.52 Å) and 21.5 Fe–Fe (2.95 Å) bonds per nm², for the two new faces together.", "The slab is bare and stoichiometric. A learned potential (PET-OMat) chose its cut and starting positions, from which r²SCAN relaxed it. A reconstruction may have been missed, and no other thickness was tried.", "The remaining notes are on the crystal's structure and ground state.", "r²SCAN puts the magnetic metals Cr, Fe and Co too low in energy beside many of their compounds, so one that has been made can seem unstable, most of all where that element is among its competing phases.", "r²SCAN can give a metal moments that are too large, or that the real one lacks, and can choose the wrong order."], "structure": {"cell": {"a": 6.435, "c": 2.892}, "sites": [["Fe", "3f", 0.2391, 0, 0], ["Fe", "3g", 0.6386, 0, 0.5], ["Al", "2c", "1/3", "2/3", 0], ["B", "1b", 0, 0, 0.5]], "relaxed_in": "r²SCAN", "starting_structure": "a calculated one from the Alexandria database", "slab": {"atoms": 18, "thickness_A": 11.1, "surface_cell": {"a": 2.89, "b": 6.43, "gamma": 90.0}}}, "values": {"surface_energy_J_per_m2": 2.04, "work_function_eV": 4.58, "tensile_surface_stress_averaged_over_directions_N_per_m": 2.3, "outer_atoms_move_out_from_slab_middle_A": {"Fe": -0.1}, "moment_within_spheres_of_topmost_atoms_μB": {"Fe": 2.84}, "their_moment_within_spheres_in_the_crystal_μB": {"Fe": 2.62}}, "ground_state": {"method": "r²SCAN", "program": "dft", "energy_above_hull_meV_per_atom": 64, "magnetic_order": "ferromagnetic"}, "run_times": {"this_property": ["The learned potential PET-OMat, first guess at the structure, which DFT may not use (9 atoms): 9 s on 4 vCPUs (Intel Xeon).", "The learned potential PET-OMat, screening and relaxations of candidate slabs, 3 runs (at most 96 atoms): from 31 s (1 face) to 4.5 min (9 faces) on 16 vCPUs, summing to 6.5 min.", "r²SCAN relaxation in a fixed cell (18 atoms, 78 k-points, spin-polarised, cell with vacuum, 5 steps): 1.7 min on 4 vCPUs (AMD EPYC 9R45).", "r²SCAN single point, 3 runs (spin-polarised): from 2.0 min (9 atoms, 1,995 k-points) to 4.6 min (18 atoms, 171 k-points, cell with vacuum) on 4 vCPUs, summing to 9.4 min.", "r²SCAN relaxation in a fixed cell, 3 runs (36 atoms, spin-polarised, cell with vacuum): from 33 s (36 k-points, 5 steps) to 1.9 min (52 k-points, 6 steps) on 16 vCPUs (AMD EPYC), summing to 4.2 min.", "r²SCAN single point, 4 runs (spin-polarised): from 16 s (9 atoms, 1,863 k-points) to 85 s (36 atoms, 95 k-points, cell with vacuum) on 16 vCPUs (AMD EPYC), summing to 3.9 min.", "Together these used 4.6 vCPU-hours.", "These runs were for 4 cuts of its faces together."]}}